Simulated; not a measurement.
{"formula": "La2ZrIrP2O2", "space_group": "P-4m2", "property": "plasma frequency and Fermi velocity", "method": {"name": "r²SCAN", "program": "The DFT code and BoltzTraP2 26.3.1", "known_error": "In our tests on 28 metals, its plasma frequencies missed the measured ones by 13% in the median and were mostly too high, most of all in the magnets Fe and FeSn, at 1.7 and 2.6 times the measured."}, "notes": ["BoltzTraP2 interpolated the bands from 324 irreducible k-points. The sums over the Fermi surface are at 300 K, without spin–orbit coupling. The plasma frequency is Drude's, unscreened. All electrons are taken to have one mean free path λ, which isn't calculated. Correlations that make electrons heavier are left out."], "values": {"plasma_frequency_eV": 2.61, "rms_fermi_velocity_1e5_m_per_s": 5.22, "resistivity_times_mean_free_path_1e-16_ohm_m2": 38.6, "lowest_plasma_frequency_eV": 0.37, "highest_plasma_frequency_eV": 3.18, "resistivity_times_mean_free_path_along_best_axis_1e-16_ohm_m2": 26.0, "resistivity_times_mean_free_path_along_worst_axis_1e-16_ohm_m2": null}, "structure": {"cell": {"a": 4.077, "c": 9.044}, "sites": [["La", "2g", 0, 0.5, 0.3651], ["Zr", "1a", 0, 0, 0], ["Ir", "1b", 0.5, 0.5, 0], ["P", "2g", 0, 0.5, 0.8327], ["O", "1c", 0.5, 0.5, 0.5], ["O", "1d", 0, 0, 0.5]], "relaxed_in": "r²SCAN", "starting_structure": "a calculated one from the Open Quantum Materials Database"}, "ground_state": {"method": "r²SCAN", "program": "dft", "energy_above_hull_meV_per_atom": 96, "magnetic_order": "none"}, "notes_on_the_results": {"notes": ["The plasma frequency is 3.18 eV in the ab plane and 0.37 along c, with a root mean square of 2.61. On their own k-mesh, these sums have 0.18 states per eV and atom at the Fermi level.", "The resistivity times λ is 26.0 × 10⁻¹⁶ Ω m² in the ab plane and 1300 along c, with a harmonic mean of 38.6. A product of over 999 isn't given as a value, since it is only rough, and the k-mesh's noise can make it far too low."]}, "run_times": {"this_property": ["r²SCAN single point with band energies, 2 runs (8 atoms, 294 k-points): 21 s (bands at 60 k-points) and 23 s (bands at 135 k-points) on 4 vCPUs (AMD EPYC).", "r²SCAN single point with band energies, 3 runs (8 atoms, 294 k-points): from 11 s (bands at 324 k-points) to 16 s (bands at 320 k-points) on 16 vCPUs (AMD EPYC), summing to 39 s.", "BoltzTraP2, band interpolation and Boltzmann transport, 3 runs (8 atoms, 3 bands): from 2 s (60 irreducible k-points) to 3 s (324 irreducible k-points) on 4 vCPUs (Intel Xeon), summing to 8 s.", "Together these used 14 vCPU-minutes."]}}